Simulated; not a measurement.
{"formula": "YOs2", "space_group": "P6_3/mmc", "property": "relaxed structure and ground state", "method": {"name": "PBEsol", "program": "dft", "in_general": "The crystal is relaxed with density functional theory in a plane-wave PAW code, using PBEsol, a GGA functional, with spin. DFT starts from a learned potential's guess (PET-MAD or PET-OMat) where that lies near the starting structure, and from the starting structure too where the guess goes far. A few collinear magnetic orders are tried wherever a moment survives, and the relaxation keeps the starting symmetry unless such an order lowers it. All this is at 0 K, for perfectly ordered crystals, without zero-point energy, spin–orbit coupling, a Hubbard U or long-range dispersion forces."}, "structure": {"cell": {"a": 5.26, "c": 8.784}, "sites": [["Y", "4f", "1/3", "2/3", 0.0654], ["Os", "2a", 0, 0, 0], ["Os", "6h", 0.8287, 0.6574, 0.25]], "relaxed_in": "PBEsol", "starting_structure": "a calculated one from the Materials Project", "before_relaxation": {"space_group": "P6_3/mmc", "cell": {"a": 5.278, "c": 8.931}, "sites": [["Y", "4f", "1/3", "2/3", 0.0657], ["Os", "2a", 0, 0, 0], ["Os", "6h", 0.8288, 0.6576, 0.25]]}}, "values": {"volume_Å3_per_atom": 17.54, "density_g_per_cm3": 14.81, "formation_energy_eV_per_atom": -0.274, "band_gap_eV": 0.0, "magnetic_order": "none"}, "notes_on_the_results": {"notes": ["Relaxed YOs₂: space group P6_3/mmc, 12 atoms in the primitive cell, 17.54 Å³ per atom, 14.81 g/cm³", "Neighbours: Y has 12 Os (9 at 3.09 and 3 at 3.14 Å) and 4 Y (1 at 3.24 and 3 at 3.25 Å). Os1 has 6 Os at 2.69 Å and 6 Y at 3.09 Å [icosahedron]. Os2 has 6 Os (2 at 2.56, 2 at 2.69 and 2 at 2.70 Å) and 6 Y (4 at 3.09 and 2 at 3.14 Å) [icosahedron].", "Formation energy: −0.274 eV per atom, from hcp Y (space group P6_3/mmc) and hcp Os (space group P6_3/mmc).", "Magnetism: no moments. No lower state came from starting with parallel or opposed spins.", "Band gap (PBEsol): none, so it is a metal. The density of states at the Fermi level, averaged over about 0.1 eV, is 1.06 per eV per atom."]}, "run_times": {"this_calculation": ["PBEsol single point, 17 runs (12 atoms): from 6 s (196 k-points, light settings) to 61 s (196 k-points, spin-polarised, light settings) on 4 vCPUs, summing to 6.0 min.", "PBEsol single point, 2 runs (24 atoms, 96 k-points, spin-polarised, light settings): 26 s each on 16 vCPUs (Intel Xeon).", "PBEsol relaxation (12 atoms, 245 k-points, 6 steps): 36 s on 4 vCPUs (Intel Xeon).", "PBEsol relaxation (12 atoms, 600 k-points, 6 steps): 11 s on 16 vCPUs (AMD EPYC).", "PBEsol single point with band energies (12 atoms, 320 k-points, bands at 125 k-points): 13 s on 4 vCPUs (AMD EPYC).", "Together these used 44 vCPU-minutes."]}}